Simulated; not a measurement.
{"formula": "InIrO4", "space_group": "P2/c", "property": "orbital make-up of the electronic states", "method": {"name": "r²SCAN, with Löwdin's projections of the states", "program": "our DFT code", "known_error": "In our tests on 61 crystals, our DFT code and VASP agreed within 0.05 eV on a centre and 1 point on a share nine times in ten, but another choice of orbitals often changes a share by 10 to 60% of itself, and typically moves a centre by 0.1 eV, or by 0.3 for an early metal's d and 0.7 for a metal's p."}, "notes": ["Our DFT code projects the states on free atoms' orbitals, made orthogonal by Löwdin's method, and our own script averages over energy, so counts and shares are approximate.", "A shell's centre is the mean energy of the middle 80% of its filled states, over all its element's atoms, and its marks are the means around their 10% and 90% points. Its count includes its share of the bonds, so a formally empty shell has one too.", "What a shell has below the lowest energy that is counted, as in the 2s bands of N, O and F, is left out, so its count can be short.", "Energies are from the Fermi level, and states are counted down to −12 eV, or −17 for In 5s. A shell may have gaps between its marks, so its centre is a mean and needn't be a level. Weight in a distant band can pull a mark far out, and the centre too.", "Densities of states are of both spins, and are converged to about 5%, except beside narrow peaks and in dips. Those at the Fermi level are averaged over about 0.1 eV, so beside a steep edge they take in its tail.", "The rest of the states lies in shells that aren't named, such as most elements' outer s, or in no orbital, as between the atoms. Most metals' empty p shells aren't projected on, so their neighbours' counts and shares take in part of that weight.", "These states are calculated without spin–orbit coupling, which would split In 5p and Ir 5d.", "The remaining notes are on the crystal's structure and ground state.", "Without a U, r²SCAN can turn an insulating oxide or halide with moments into a metal.", "The magnetic orders were compared without spin–orbit coupling, which is strong on Ir, and can change which is lowest.", "r²SCAN can give a metal moments that are too large, or that the real one lacks, and can choose the wrong order."], "caution": "The crystal's structure or ground state is in some doubt; see the notes after the results.", "structure": {"cell": {"a": 4.616, "b": 5.768, "c": 5.313, "beta": 92.75}, "sites": [["In", "2e", 0, 0.1615, 0.25], ["Ir", "2f", 0.5, 0.6448, 0.25], ["O", "4g", 0.2467, 0.1269, 0.596], ["O", "4g", 0.2839, 0.3967, 0.0607]], "relaxed_in": "r²SCAN", "starting_structure": "a calculated one from the Open Quantum Materials Database"}, "values": {"filled_shells": {"In 5s": {"electrons_per_atom": 0.5, "centre_eV": -6.26, "lower_mark_eV": -8.2, "upper_mark_eV": -2.2}, "In 5p": {"electrons_per_atom": 0.7, "centre_eV": -4.97, "lower_mark_eV": -7.6, "upper_mark_eV": -1.6}, "Ir 5d": {"electrons_per_atom": 6.4, "centre_eV": -4.31, "lower_mark_eV": -7.7, "upper_mark_eV": -0.5}, "O 2p": {"electrons_per_atom": 4.8, "centre_eV": -4.17, "lower_mark_eV": -7.3, "upper_mark_eV": -1.5}}, "states_at_the_fermi_level_per_eV_per_atom": 0.37, "mean_states_per_eV_per_atom_in_ranges_from_the_fermi_level": {"−1.5 to 0 eV": 0.42, "−0.3 to 0 eV": 0.26, "0 to 0.3 eV": 0.41, "0 to 1.5 eV": 0.22}, "shares_at_the_fermi_level_percent": {"Ir 5d": 50, "O 2p": 47, "In 5p": 1, "In 5s": 1, "the rest": 2}, "states_at_the_fermi_level_per_eV_per_atom_of_its_element": {"In 5s": 0.016, "In 5p": 0.02, "Ir 5d": 1.1, "O 2p": 0.26}}, "ground_state": {"method": "r²SCAN", "program": "our DFT code", "energy_above_hull_meV_per_atom": 81, "magnetic_order": "antiferromagnetic"}, "notes_on_the_results": {"notes": ["Within 1.5 eV of the Fermi level the density of states, per eV and atom and averaged over about 0.1 eV, is highest (0.71) at −0.80 eV. It stays above half of that from −1.03 to −0.33 eV. Within 1.5 eV of the Fermi level it is lowest (0.000) at the upper end of that range.", "The remaining notes are on the crystal's structure and ground state.", "Another structure of this formula, one from OQMD in space group P2_1/c, lies 56 meV per atom below the crystal.", "By the formula's charges, its Ir has four 5d electrons, and in an octahedron spin–orbit coupling usually leaves such an ion with no moment (J = 0). So the real crystal may well have no moments on Ir, and no order of them. In our tests K₂OsBr₆ and Ba₂YIrO₆ kept their moments even with the coupling, though both are really non-magnetic (Warzanowski et al., doi:10.1103/PhysRevB.108.125120, 2023; and Hammerath et al., arXiv:1707.06027, 2017)."]}, "run_times": {"this_property": ["Our DFT code, r²SCAN single point with density of states (24 atoms, 175 k-points, 1,053-point k-mesh for the density of states, spin-polarised): 67 s on 16 vCPUs (AMD EPYC)."]}}